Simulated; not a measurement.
{"subject": "Diffusion of Sn along the Σ3 (110) twist boundary of Mo (bcc)", "series": ["Solutes and the host's own atoms diffusing along the Σ3 (110) twist boundary of Mo (bcc), in which the moving element changes", "Diffusion of Sn along grain boundaries of Mo (bcc), in which the boundary changes", "Diffusion of Sn along the Σ3 (110) twist boundary of metals, in which the host changes"], "method": "Plane-wave PAW r²SCAN, at a cutoff of 450 eV, with no spin–orbit coupling, zero-point energy, tunnelling or entropy. The periodic cell has 156 sites and one defect, 9.5 Å from its images. Its size is fixed, as are the atoms at its second boundary, 15.6 Å away on one side and 13.5 Å on the other side. The perfect crystal's cell has 128 sites, and meshes that are about as dense. A learned potential proposed the defect's forms and the hops between them, some of several atoms at once, within about 4.5 Å of the boundary. An optimiser of ours then relaxed on r²SCAN's forces the forms that might be lowest, and the forms and saddles of the lowest routes, aiming at 0.03 eV/Å, on 4 k-points and with a Gaussian smearing of 0.25 eV. Those runs had no spin. It passed by those of the host's hops that the potential, corrected by the case's DFT results, put about 0.3 eV or more under their route's top. Hops in which atoms pass from site to site in a ring round the cell were left out. Each relaxed hop was traced from end to end, in steps that move no atom by more than about 1 Å, so a short one may have no points but its ends and its top. No frequencies were calculated. Each energy is a single point on 23 k-points, with a search for lower electronic states, extrapolated from a smearing of 0.15 eV. There the program solves a few k-points and interpolates to the rest, and the search's trials take a coarser mesh. The other methods are such single points on r²SCAN's deciding structures, on 23 k-points, scaled to their own volume of Mo: PBEsol (300 eV, lengths × 0.9932) and RPBE (300 eV, lengths × 1.008). Lengths, charges and moments are r²SCAN's. A route is a chain of hops that carries Sn on without end, at least partly along the named direction, and its migration barrier is its highest point over that defect's lowest form. A guest and its vacancy or extra atom travel together, within about half the cell's width, so routes on which they part are left out. Each activation energy counts from the lowest state in its own cell, so where the boundary binds the mover it can have a higher one than the crystal and still carry more. An activation energy adds the cost of forming that defect from the lowest state of Sn in the same cell, with the host's atoms taken from or given to the perfect crystal.", "known_errors": "In random cases without a gap, a second search, twice as hard and on another potential, changed the easiest direction's value by 0.03 eV on average (2% of the mean value), and by over 0.1 eV in 4 of 32, and the other direction's by 0.02 eV on average (1% of the mean value), and by over 0.1 eV in 3 of 32. In tests, mostly of metals' grain boundaries, a new search in a cell of about twice the area changed the easiest direction's value by 0.15 eV on average (8% of the mean value), and by over 0.1 eV in 7 of 12, and the other direction's by 0.13 eV on average (6% of the mean value), and by over 0.1 eV in 3 of 11. One ordered boundary or interface at 0 K isn't a real one, which is more disordered and has many routes.", "lab_check": "This sort missed its lab check, of activation energies in metals. Differences between guests in one metal were off by 0.41 eV, or 148% of their measured size. Differences between metals' self-diffusion were off by 0.50 eV, or 54% of their measured size. Most guests' measurements are of the triple product, which includes segregation, and were compared with the route's top over the guest in the perfect crystal. The median of three of our higher-energy boundaries stood for a polycrystal. Each was taken in its easiest direction, though a real polycrystal needs the harder ones too.", "clean_boundary": {"method": "r²SCAN", "crystal": "bcc", "sigma": 3, "disorientation_deg": 60.0, "energy_J_m2": 0.673, "excess_volume_A": 0.07, "work_of_separation_J_m2": 5.39, "roomiest_hole_radius_A": 1.93, "roomiest_hole_radius_in_the_bulk_A": 1.76, "repeat_in_coincidence_cells": 1, "found_by": "A search of 2,604 trials on interatomic potentials, ranked by the learned PET-MAD, varied the grains' slide, the boundary's number of atoms and its repeat, at the crystal's composition. r²SCAN relaxed the lowest candidates, and this is the lowest of those that ended soundly, or the simplest that ties with it."}, "in_the_perfect_crystal": [{"defect": "Sn on a site", "searched": {"PET-MAD": {"starts": 5, "forms": 1}, "r²SCAN": {"forms": 1}}, "forms": [{"form": "A", "Sn": {"neighbours_A": {"Mo": [2.8, 2.8, 2.8, 2.8, 2.8, 2.8, 2.8, 2.8, 3.14, 3.14, 3.14, 3.14, 3.14, 3.14]}, "next_atom_beyond_those_A": 4.47, "Voronoi_volume_A3": 16.5, "from_the_nearest_Mo_site_A": 0.0, "Bader_charge_e": -0.22}, "over_the_lowest_form_eV": {"r²SCAN": 0.0}}], "lowest_form_over_the_lowest_state_of_Sn_here_eV": {"r²SCAN": 0.0, "PBEsol": 0.0, "RPBE": 0.0}}, {"defect": "Sn in place of Mo, with one Mo vacancy", "searched": {"PET-MAD": {"starts": 25, "forms": 6, "paths": 15}, "r²SCAN": {"forms": 2, "paths": 2}}, "forms": [{"form": "A", "Sn": {"neighbours_A": {"Mo": [2.75, 2.75, 2.75, 2.87, 2.87, 2.87, 3.0, 3.0, 3.0, 3.01, 3.29, 3.29, 3.3]}, "next_atom_beyond_those_A": 4.22, "Voronoi_volume_A3": 18.6, "from_the_nearest_Mo_site_A": 0.28, "Bader_charge_e": -0.2}, "emptiest_Mo_site_before_it_was_emptied": {"neighbours_A": {"Mo": [2.73, 2.73, 2.73, 2.73, 2.73, 2.73, 2.73, 2.73, 3.15, 3.15, 3.15, 3.15, 3.15, 3.15]}, "next_atom_beyond_those_A": 4.46, "Voronoi_volume_A3": 15.6}, "nearest_atom_to_that_site_now_A": 2.45, "Sn_to_that_A": 2.45, "over_the_lowest_form_eV": {"r²SCAN": 0.0}}, {"form": "B", "Sn": {"neighbours_A": {"Mo": [2.8, 2.8, 2.8, 2.8, 2.8, 2.8, 2.81, 2.81, 3.12, 3.12, 3.12, 3.13, 3.15, 3.15]}, "next_atom_beyond_those_A": 4.45, "Voronoi_volume_A3": 16.5, "from_the_nearest_Mo_site_A": 0.02, "Bader_charge_e": -0.22}, "emptiest_Mo_site_before_it_was_emptied": {"neighbours_A": {"Mo": [2.73, 2.73, 2.73, 2.73, 2.73, 2.73, 2.73, 2.73, 3.15, 3.15, 3.15, 3.15, 3.15, 3.15]}, "next_atom_beyond_those_A": 4.46, "Voronoi_volume_A3": 15.6}, "nearest_atom_to_that_site_now_A": 2.68, "Sn_to_that_A": 4.43, "over_the_lowest_form_eV": {"r²SCAN": 0.63}}], "lowest_form_over_the_lowest_state_of_Sn_here_eV": {"r²SCAN": 2.4, "PBEsol": 2.34, "RPBE": 2.13}, "main_hops": [{"hop": 1, "between_forms": ["A", "A"], "atoms_that_move_A": [["Sn", 2.18]], "Sn_at_the_top": {"neighbours_A": {"Mo": [2.72, 2.72, 2.72, 2.72, 2.72, 2.72]}, "next_atom_beyond_those_A": 3.41, "Voronoi_volume_A3": 20.2, "Bader_charge_e": -0.08}, "top_over_its_two_ends_eV": {"r²SCAN": [0.61, 0.61]}, "top_over_the_lowest_form_eV": {"r²SCAN": 0.61}}, {"hop": 2, "between_forms": ["A", "B"], "atoms_that_move_A": [["Mo", 2.67]], "Mo_at_the_top": {"neighbours_A": {"Mo": [2.63, 2.67, 2.67, 2.7, 2.7, 2.78, 3.18, 3.18], "Sn": [3.08]}, "next_atom_beyond_those_A": 3.58, "Voronoi_volume_A3": 19.2, "Bader_charge_e": 0.11}, "top_over_its_two_ends_eV": {"r²SCAN": [1.75, 1.12]}, "top_over_the_lowest_form_eV": {"r²SCAN": 1.75}}], "lowest_route_in_any_direction": {"hops_in_a_repeat": 7, "repeat_A": 2.74, "highest_hop": 2, "migration_barrier_eV": {"r²SCAN": 1.75, "PBEsol": 1.65, "RPBE": 1.58}}}, {"defect": "Sn as an interstitial, or on a site beside an interstitial Mo atom", "not_calculated": "The learned potential put this defect's forms, and any routes that it found, over 1 eV above another's."}], "at_the_boundary": [{"defect": "Sn on a site", "searched": {"PET-MAD": {"starts": 28, "forms": 12}, "r²SCAN": {"forms": 4}}, "forms": [{"form": "A", "Sn": {"height_A": 1.18, "neighbours_A": {"Mo": [2.75, 2.77, 2.78, 2.79, 2.81, 2.82, 2.85, 2.86, 3.09, 3.1, 3.13, 3.15, 3.17]}, "next_atom_beyond_those_A": 3.74, "Voronoi_volume_A3": 16.8, "from_the_nearest_Mo_site_A": 0.07, "Bader_charge_e": -0.24}, "over_the_lowest_form_eV": {"r²SCAN": 0.0}}, {"form": "B", "Sn": {"height_A": 1.15, "neighbours_A": {"Mo": [2.75, 2.76, 2.78, 2.79, 2.81, 2.82, 2.84, 2.87, 3.09, 3.1, 3.13, 3.15, 3.17]}, "next_atom_beyond_those_A": 3.74, "Voronoi_volume_A3": 16.8, "from_the_nearest_Mo_site_A": 0.07, "Bader_charge_e": -0.24}, "over_the_lowest_form_eV": {"r²SCAN": 0.0}}, {"form": "C", "Sn": {"height_A": 1.18, "neighbours_A": {"Mo": [2.75, 2.77, 2.78, 2.79, 2.8, 2.82, 2.84, 2.84, 3.09, 3.14, 3.14, 3.15, 3.16]}, "next_atom_beyond_those_A": 3.82, "Voronoi_volume_A3": 16.8, "from_the_nearest_Mo_site_A": 0.06, "Bader_charge_e": -0.24}, "over_the_lowest_form_eV": {"r²SCAN": 0.05}}], "lowest_form_over_the_lowest_state_of_Sn_here_eV": {"r²SCAN": 0.0, "PBEsol": 0.0, "RPBE": 0.0}}, {"defect": "Sn in place of Mo, with one Mo vacancy", "searched": {"PET-MAD": {"starts": 292, "forms": 292, "paths": 769}, "r²SCAN": {"forms": 28, "paths": 25, "further_tops_looked_at": 4}}, "forms": [{"form": "A", "Sn": {"height_A": 1.07, "neighbours_A": {"Mo": [2.74, 2.75, 2.8, 2.83, 2.86, 2.88, 2.93, 2.95, 2.99, 3.1, 3.3, 3.35]}, "next_atom_beyond_those_A": 3.78, "Voronoi_volume_A3": 18.8, "from_the_nearest_Mo_site_A": 0.72, "Bader_charge_e": -0.23}, "emptiest_Mo_site_before_it_was_emptied": {"height_A": 1.17, "neighbours_A": {"Mo": [2.7, 2.7, 2.7, 2.71, 2.73, 2.73, 2.74, 2.77, 3.13, 3.14, 3.15, 3.16, 3.22]}, "next_atom_beyond_those_A": 3.8, "Voronoi_volume_A3": 15.8}, "nearest_atom_to_that_site_now_A": 1.74, "Sn_to_that_A": 2.27, "host_atoms_well_off_their_sites": 3, "over_the_lowest_form_eV": {"r²SCAN": 0.0}}, {"form": "B", "Sn": {"height_A": 1.16, "neighbours_A": {"Mo": [2.74, 2.75, 2.81, 2.83, 2.86, 2.88, 2.92, 2.95, 2.99, 3.1, 3.3, 3.35]}, "next_atom_beyond_those_A": 3.77, "Voronoi_volume_A3": 18.8, "from_the_nearest_Mo_site_A": 0.34, "Bader_charge_e": -0.23}, "emptiest_Mo_site_before_it_was_emptied": {"height_A": 1.19, "neighbours_A": {"Mo": [2.7, 2.71, 2.71, 2.71, 2.73, 2.73, 2.74, 2.77, 3.13, 3.14, 3.15, 3.16, 3.22]}, "next_atom_beyond_those_A": 3.79, "Voronoi_volume_A3": 15.8}, "nearest_atom_to_that_site_now_A": 2.37, "Sn_to_that_A": 2.37, "over_the_lowest_form_eV": {"r²SCAN": 0.01}}, {"form": "C", "Sn": {"height_A": 1.12, "neighbours_A": {"Mo": [2.72, 2.72, 2.72, 2.91, 2.94, 2.95, 2.95, 2.96, 2.96, 3.2, 3.43, 3.44, 3.44]}, "next_atom_beyond_those_A": 4.02, "Voronoi_volume_A3": 19.1, "from_the_nearest_Mo_site_A": 0.49, "Bader_charge_e": -0.22}, "emptiest_Mo_site_before_it_was_emptied": {"height_A": 1.17, "neighbours_A": {"Mo": [2.7, 2.7, 2.7, 2.71, 2.73, 2.73, 2.74, 2.77, 3.13, 3.14, 3.15, 3.16, 3.22]}, "next_atom_beyond_those_A": 3.8, "Voronoi_volume_A3": 15.8}, "nearest_atom_to_that_site_now_A": 2.25, "Sn_to_that_A": 2.25, "over_the_lowest_form_eV": {"r²SCAN": 0.03}}, {"form": "D", "Sn": {"height_A": 1.15, "neighbours_A": {"Mo": [2.72, 2.73, 2.73, 2.93, 2.93, 2.95, 2.95, 2.96, 2.97, 3.17, 3.39, 3.41, 3.43]}, "next_atom_beyond_those_A": 4.05, "Voronoi_volume_A3": 19.0, "from_the_nearest_Mo_site_A": 0.45, "Bader_charge_e": -0.21}, "emptiest_Mo_site_before_it_was_emptied": {"height_A": 1.19, "neighbours_A": {"Mo": [2.7, 2.7, 2.71, 2.71, 2.73, 2.73, 2.75, 2.8, 3.12, 3.14, 3.14, 3.15, 3.16]}, "next_atom_beyond_those_A": 3.8, "Voronoi_volume_A3": 15.8}, "nearest_atom_to_that_site_now_A": 2.28, "Sn_to_that_A": 2.28, "over_the_lowest_form_eV": {"r²SCAN": 0.03}}, {"form": "E", "Sn": {"height_A": 1.18, "neighbours_A": {"Mo": [2.73, 2.74, 2.78, 2.78, 2.85, 2.86, 2.97, 2.98, 3.07, 3.28, 3.32, 3.34]}, "next_atom_beyond_those_A": 3.57, "Voronoi_volume_A3": 19.0, "from_the_nearest_Mo_site_A": 0.31, "Bader_charge_e": -0.2}, "emptiest_Mo_site_before_it_was_emptied": {"height_A": 1.19, "neighbours_A": {"Mo": [2.7, 2.7, 2.71, 2.71, 2.73, 2.73, 2.75, 2.8, 3.12, 3.14, 3.14, 3.15, 3.16]}, "next_atom_beyond_those_A": 3.8, "Voronoi_volume_A3": 15.8}, "nearest_atom_to_that_site_now_A": 2.42, "Sn_to_that_A": 2.42, "over_the_lowest_form_eV": {"r²SCAN": 0.13}}, {"form": "F", "Sn": {"height_A": 0.81, "neighbours_A": {"Mo": [2.76, 2.79, 2.79, 2.84, 2.89, 2.92, 2.97, 3.0, 3.1, 3.32, 3.34, 3.36, 3.42]}, "next_atom_beyond_those_A": 3.72, "Voronoi_volume_A3": 19.6, "from_the_nearest_Mo_site_A": 0.42, "Bader_charge_e": -0.17}, "emptiest_Mo_site_before_it_was_emptied": {"height_A": 1.19, "neighbours_A": {"Mo": [2.7, 2.71, 2.71, 2.71, 2.73, 2.73, 2.74, 2.77, 3.13, 3.14, 3.15, 3.16, 3.22]}, "next_atom_beyond_those_A": 3.79, "Voronoi_volume_A3": 15.8}, "nearest_atom_to_that_site_now_A": 2.3, "Sn_to_that_A": 2.3, "over_the_lowest_form_eV": {"r²SCAN": 0.25}}, {"form": "G", "Sn": {"height_A": 0.84, "neighbours_A": {"Mo": [2.76, 2.77, 2.79, 2.86, 2.89, 2.92, 3.0, 3.0, 3.11, 3.32, 3.34, 3.36]}, "next_atom_beyond_those_A": 3.48, "Voronoi_volume_A3": 19.7, "from_the_nearest_Mo_site_A": 0.41, "Bader_charge_e": -0.17}, "emptiest_Mo_site_before_it_was_emptied": {"height_A": 1.18, "neighbours_A": {"Mo": [2.7, 2.7, 2.7, 2.71, 2.73, 2.73, 2.75, 2.8, 3.12, 3.14, 3.14, 3.15, 3.16]}, "next_atom_beyond_those_A": 3.79, "Voronoi_volume_A3": 15.8}, "nearest_atom_to_that_site_now_A": 2.3, "Sn_to_that_A": 2.3, "over_the_lowest_form_eV": {"r²SCAN": 0.28}}, {"form": "H", "Sn": {"height_A": 1.18, "neighbours_A": {"Mo": [2.75, 2.76, 2.78, 2.79, 2.79, 2.8, 2.86, 2.87, 3.04, 3.07, 3.12, 3.16]}, "next_atom_beyond_those_A": 3.74, "Voronoi_volume_A3": 17.0, "from_the_nearest_Mo_site_A": 0.09, "Bader_charge_e": -0.32}, "emptiest_Mo_site_before_it_was_emptied": {"height_A": 1.19, "neighbours_A": {"Mo": [2.7, 2.71, 2.71, 2.71, 2.73, 2.73, 2.74, 2.77, 3.13, 3.14, 3.15, 3.16, 3.22]}, "next_atom_beyond_those_A": 3.79, "Voronoi_volume_A3": 15.8}, "nearest_atom_to_that_site_now_A": 2.55, "Sn_to_that_A": 3.16, "over_the_lowest_form_eV": {"r²SCAN": 0.7}}, {"form": "I", "Sn": {"height_A": 1.12, "neighbours_A": {"Mo": [2.74, 2.76, 2.78, 2.79, 2.82, 2.82, 2.84, 2.86, 3.08, 3.09, 3.12, 3.16, 3.18]}, "next_atom_beyond_those_A": 3.9, "Voronoi_volume_A3": 16.7, "from_the_nearest_Mo_site_A": 0.13, "Bader_charge_e": -0.29}, "emptiest_Mo_site_before_it_was_emptied": {"height_A": 1.19, "neighbours_A": {"Mo": [2.7, 2.7, 2.71, 2.71, 2.73, 2.73, 2.75, 2.8, 3.12, 3.14, 3.14, 3.15, 3.16]}, "next_atom_beyond_those_A": 3.8, "Voronoi_volume_A3": 15.8}, "nearest_atom_to_that_site_now_A": 2.54, "Sn_to_that_A": 3.76, "over_the_lowest_form_eV": {"r²SCAN": 0.81}}], "lowest_form_over_the_lowest_state_of_Sn_here_eV": {"r²SCAN": 1.9, "PBEsol": 1.89, "RPBE": 1.7}, "main_hops": [{"hop": 1, "between_forms": ["E", "D"], "atoms_that_move_A": [["Sn", 1.97]], "Sn_at_the_top": {"height_A": 1.12, "neighbours_A": {"Mo": [2.71, 2.71, 2.73, 2.76, 2.77, 2.83, 2.99, 3.26, 3.26]}, "next_atom_beyond_those_A": 3.57, "Voronoi_volume_A3": 20.0, "Bader_charge_e": -0.16}, "top_over_its_two_ends_eV": {"r²SCAN": [0.18, 0.28]}, "top_over_the_lowest_form_eV": {"r²SCAN": 0.31}}, {"hop": 2, "between_forms": ["F", "G"], "atoms_that_move_A": [["Sn", 1.89]], "Sn_at_the_top": {"height_A": 0.03, "neighbours_A": {"Mo": [2.67, 2.68, 2.84, 2.85, 2.93, 2.97, 3.13, 3.17]}, "next_atom_beyond_those_A": 3.41, "Voronoi_volume_A3": 20.8, "Bader_charge_e": -0.09}, "top_over_its_two_ends_eV": {"r²SCAN": [0.27, 0.23]}, "top_over_the_lowest_form_eV": {"r²SCAN": 0.51}}, {"hop": 3, "between_forms": ["E", "H"], "atoms_that_move_A": [["Mo", 2.65]], "Mo_at_the_top": {"height_A": 1.16, "neighbours_A": {"Mo": [2.57, 2.67, 2.67, 2.71, 2.72], "Sn": [2.81]}, "next_atom_beyond_those_A": 3.2, "Voronoi_volume_A3": 19.2, "Bader_charge_e": 0.09}, "top_over_its_two_ends_eV": {"r²SCAN": [1.4, 0.82]}, "top_over_the_lowest_form_eV": {"r²SCAN": 1.52}}, {"hop": 4, "between_forms": ["one that isn't listed", "one that isn't listed"], "atoms_that_move_A": [["Mo", 2.44]], "Mo_at_the_top": {"height_A": 0.28, "neighbours_A": {"Mo": [2.63, 2.64, 2.75, 2.76, 2.76, 2.91, 3.17, 3.22], "Sn": [2.95]}, "next_atom_beyond_those_A": 3.52, "Voronoi_volume_A3": 19.5, "Bader_charge_e": 0.12}, "top_over_the_lowest_form_eV": {"r²SCAN": 1.55}}, {"hop": 5, "between_forms": ["I", "one that isn't listed"], "atoms_that_move_A": [["Mo", 2.72]], "Mo_at_the_top": {"height_A": 1.19, "neighbours_A": {"Mo": [2.6, 2.66, 2.71, 2.72, 2.74, 2.97, 3.08, 3.17], "Sn": [2.92]}, "next_atom_beyond_those_A": 3.6, "Voronoi_volume_A3": 19.1, "Bader_charge_e": 0.08}, "top_over_the_lowest_form_eV": {"r²SCAN": 1.55}}, {"hop": 6, "between_forms": ["one that isn't listed", "one that isn't listed"], "atoms_that_move_A": [["Mo", 2.43]], "Mo_at_the_top": {"height_A": 0.33, "neighbours_A": {"Mo": [2.63, 2.64, 2.72, 2.76, 2.78, 2.96, 3.14, 3.21], "Sn": [2.96]}, "next_atom_beyond_those_A": 3.48, "Voronoi_volume_A3": 19.5, "Bader_charge_e": 0.12}, "top_over_the_lowest_form_eV": {"r²SCAN": 1.56}}, {"hop": 7, "between_forms": ["C", "I"], "atoms_that_move_A": [["Mo", 2.43]], "Mo_at_the_top": {"height_A": 0.27, "neighbours_A": {"Mo": [2.62, 2.65, 2.73, 2.76, 2.77, 2.96, 3.15, 3.23], "Sn": [2.97]}, "next_atom_beyond_those_A": 3.46, "Voronoi_volume_A3": 19.5, "Bader_charge_e": 0.12}, "top_over_its_two_ends_eV": {"r²SCAN": [1.54, 0.76]}, "top_over_the_lowest_form_eV": {"r²SCAN": 1.57}}], "lowest_route_along_[1-12]": {"hops_in_a_repeat": 22, "repeat_A": {"[1-12]": 7.72, "[1-1-1]": 0.0}, "highest_hop": 7, "migration_barrier_eV": {"r²SCAN": 1.57, "PBEsol": 1.47, "RPBE": 1.41}}, "lowest_route_along_[1-1-1]": {"hops_in_a_repeat": 5, "repeat_A": {"[1-12]": 0.0, "[1-1-1]": 2.73}, "highest_hop": 3, "migration_barrier_eV": {"r²SCAN": 1.52, "PBEsol": 1.46, "RPBE": 1.38}}}, {"defect": "Sn as an interstitial, or on a site beside an interstitial Mo atom", "not_calculated": "The learned potential put this defect's forms, and any routes that it found, over 1 eV above another's."}], "result": {"in the perfect crystal": {"carried_in_r²SCAN_by": "Sn in place of Mo, with one Mo vacancy", "activation_energy_eV": {"r²SCAN": 4.16, "PBEsol": 3.99, "RPBE": 3.71}}, "along [1-12]": {"carried_in_r²SCAN_by": "Sn in place of Mo, with one Mo vacancy", "activation_energy_eV": {"r²SCAN": 3.48, "PBEsol": 3.37, "RPBE": 3.11}}, "along [1-1-1]": {"carried_in_r²SCAN_by": "Sn in place of Mo, with one Mo vacancy", "activation_energy_eV": {"r²SCAN": 3.43, "PBEsol": 3.35, "RPBE": 3.08}}, "segregation_energy_eV_negative_if_bound": {"r²SCAN": -0.14, "PBEsol": -0.12, "RPBE": -0.13}, "easiest_top_over_the_lowest_state_in_the_perfect_crystal_eV": {"r²SCAN": 3.29, "PBEsol": 3.23, "RPBE": 2.95}, "easiest_direction_less_the_perfect_crystal_eV": {"r²SCAN": -0.73, "PBEsol": -0.64, "RPBE": -0.63}, "agreement": "The methods agree on the sign. In r²SCAN, PBEsol and RPBE the activation energy is lower along the boundary. They span 0.10 eV, or 14% of the largest.", "with_the_segregation_energy_counted": {"about": "That difference plus the segregation energy is the change in the activation energy of the flux of Sn, while it's dilute and in equilibrium with the perfect crystal. A strongly bound one soon fills its sites, and then gains less.", "easiest_direction_less_the_perfect_crystal_eV": {"r²SCAN": -0.87, "PBEsol": -0.76, "RPBE": -0.76}, "agreement": "The methods agree on the sign. In r²SCAN, PBEsol and RPBE that flux has a lower activation energy along the boundary. They span 0.11 eV, or 13% of the largest."}, "log10_rates": {"about": "The common logarithm of (kT/h) exp(−E/kT), per second, with that activation energy as E. The prefactor is assumed, and entropies and correlation are left out, so it may be off by a few powers of ten.", "at_100_C": {"easiest direction": {"r²SCAN": -33.4, "PBEsol": -32.4, "RPBE": -28.7, "spread": 4.7}, "perfect crystal": {"r²SCAN": -43.3, "PBEsol": -41.0, "RPBE": -37.2, "spread": 6.1}}, "at_400_C": {"easiest direction": {"r²SCAN": -12.5, "PBEsol": -11.9, "RPBE": -9.9, "spread": 2.6}, "perfect crystal": {"r²SCAN": -18.0, "PBEsol": -16.7, "RPBE": -14.6, "spread": 3.4}}}}, "structures": {"of": "Sn in place of Mo, with one Mo vacancy, at the boundary, relaxed in r²SCAN", "cell_A": [[7.7178, 5.4573, 0.0], [-7.7178, 5.4573, 0.0], [-1.2939, -1.0299, 29.1011]], "boundary_at_z_A": 14.55, "symbols": "Mo Mo Mo Mo Mo Mo Mo Mo Mo Mo Mo Mo Mo Mo Mo Mo Mo Mo Mo Mo Mo Mo Mo Mo Mo Mo Mo Mo Mo Mo Mo Mo Mo Mo Mo Mo Mo Mo Mo Mo Mo Mo Mo Mo Mo Mo Mo Mo Mo Mo Mo Mo Mo Mo Mo Mo Mo Mo Mo Mo Mo Mo Mo Mo Mo Mo Mo Mo Mo Mo Mo Mo Mo Mo Mo Mo Mo Mo Mo Mo Mo Mo Mo Mo Mo Mo Mo Mo Mo Mo Mo Mo Mo Mo Mo Mo Mo Mo Mo Mo Mo Mo Mo Mo Mo Mo Mo Mo Mo Mo Mo Mo Mo Mo Mo Mo Mo Mo Mo Mo Mo Mo Mo Mo Mo Mo Mo Mo Mo Mo Mo Mo Mo Mo Mo Mo Mo Mo Mo Mo Mo Mo Mo Mo Mo Mo Mo Mo Mo Mo Mo Mo Mo Mo Sn", "lowest_form_A": [[3.86, 1.38, 0.01], [6.44, 2.28, 0.08], [1.28, 0.44, 0.08], [3.84, 1.32, 26.81], [1.29, -0.52, 26.82], [6.42, 0.38, 26.88], [3.86, 4.11, 0.01], [6.44, 5.01, 0.08], [1.28, 3.16, 0.08], [3.84, 4.05, 26.81], [1.29, 2.2, 26.82], [6.42, 3.11, 26.88], [3.86, 6.83, 0.01], [6.44, 7.74, 0.08], [1.28, 5.89, 0.08], [3.84, 6.77, 26.81], [1.29, 4.93, 26.82], [6.42, 5.84, 26.88], [3.86, 9.56, 0.01], [6.44, 10.47, 0.08], [1.28, 8.62, 0.08], [3.84, 9.5, 26.81], [1.29, 7.66, 26.82], [6.42, 8.56, 26.88], [5.14, 0.46, 2.28], [2.57, 2.28, 2.28], [-0.0, 1.37, 2.29], [3.85, 1.38, 4.5], [1.28, 0.46, 4.5], [6.42, 2.29, 4.51], [5.13, 0.47, 6.74], [-0.01, 1.38, 6.74], [2.56, 2.29, 6.74], [1.27, 0.47, 8.98], [6.42, 2.3, 8.96], [3.83, 1.38, 8.96], [-0.0, 1.43, 11.16], [2.57, 2.32, 11.16], [5.11, 0.48, 11.16], [6.45, -2.38, 13.54], [3.84, 1.28, 13.47], [0.05, 1.3, 15.79], [5.13, -0.54, 15.72], [2.56, 0.35, 15.69], [6.43, 0.37, 17.93], [1.29, -0.54, 17.94], [3.85, 1.28, 17.92], [-0.0, 1.29, 20.16], [2.57, 0.37, 20.15], [5.14, -0.53, 20.16], [1.28, -0.53, 22.39], [3.86, 1.29, 22.39], [6.43, 0.38, 22.4], [2.57, 0.39, 24.6], [-0.01, 1.3, 24.62], [5.14, -0.53, 24.62], [5.14, 3.18, 2.28], [2.57, 5.01, 2.28], [-0.0, 4.1, 2.29], [3.85, 4.1, 4.5], [1.28, 3.19, 4.5], [6.42, 5.02, 4.51], [5.13, 3.2, 6.74], [-0.01, 4.11, 6.74], [2.57, 5.03, 6.74], [1.27, 3.21, 8.95], [6.42, 5.02, 8.97], [3.85, 4.12, 8.95], [-0.0, 4.12, 11.2], [2.57, 5.04, 11.14], [5.12, 3.18, 11.15], [6.42, 0.29, 13.51], [1.28, 2.17, 13.52], [3.87, 4.04, 13.45], [-0.01, 4.02, 15.72], [5.14, 2.17, 15.71], [2.58, 3.1, 15.7], [6.44, 3.1, 17.92], [1.3, 2.2, 17.95], [3.86, 4.01, 17.92], [-0.0, 4.01, 20.16], [2.58, 3.11, 20.17], [5.14, 2.2, 20.16], [1.28, 2.2, 22.39], [3.86, 4.03, 22.39], [6.43, 3.11, 22.4], [2.57, 3.12, 24.6], [-0.0, 4.03, 24.62], [5.14, 2.2, 24.61], [5.14, 5.91, 2.27], [2.57, 7.74, 2.28], [-0.0, 6.82, 2.29], [3.85, 6.84, 4.5], [1.28, 5.92, 4.5], [6.42, 7.74, 4.5], [5.14, 5.93, 6.74], [-0.01, 6.84, 6.74], [2.56, 7.75, 6.74], [1.27, 5.93, 8.95], [6.42, 7.76, 8.96], [3.86, 6.85, 8.96], [-0.01, 6.82, 11.21], [2.57, 7.77, 11.17], [5.12, 5.94, 11.18], [6.43, 2.95, 13.52], [1.28, 4.91, 13.5], [3.84, 6.77, 13.44], [0.01, 6.72, 15.72], [5.13, 4.91, 15.73], [2.57, 5.82, 15.71], [6.42, 5.83, 17.95], [1.29, 4.92, 17.94], [3.85, 6.75, 17.92], [-0.01, 6.75, 20.16], [2.57, 5.83, 20.15], [5.15, 4.92, 20.15], [1.28, 4.93, 22.39], [3.86, 6.75, 22.39], [6.43, 5.84, 22.4], [2.57, 5.85, 24.61], [-0.01, 6.76, 24.62], [5.14, 4.93, 24.62], [5.14, 8.64, 2.28], [2.57, 10.47, 2.28], [-0.0, 9.55, 2.29], [3.85, 9.56, 4.5], [1.28, 8.65, 4.5], [6.42, 10.47, 4.51], [5.13, 8.66, 6.73], [-0.01, 9.57, 6.75], [2.56, 10.48, 6.74], [1.26, 8.66, 8.98], [6.41, 10.49, 8.96], [3.83, 9.57, 8.97], [-0.02, 9.53, 11.23], [2.51, 10.49, 11.27], [5.11, 8.69, 11.18], [1.27, 7.67, 13.53], [3.83, 9.51, 13.43], [0.0, 9.46, 15.71], [5.14, 7.63, 15.69], [2.54, 8.57, 15.68], [6.43, 8.56, 17.94], [1.29, 7.65, 17.93], [3.86, 9.46, 17.92], [-0.0, 9.47, 20.16], [2.57, 8.56, 20.16], [5.14, 7.66, 20.17], [1.28, 7.66, 22.39], [3.85, 9.48, 22.39], [6.43, 8.57, 22.4], [2.57, 8.57, 24.6], [-0.01, 9.48, 24.62], [5.14, 7.66, 24.61], [-0.98, 0.22, 13.48]], "top_of_the_easiest_route_A": [[3.86, 1.38, 0.01], [6.44, 2.28, 0.08], [1.28, 0.44, 0.08], [3.84, 1.32, 26.81], [1.29, -0.52, 26.82], [6.42, 0.38, 26.88], [3.86, 4.11, 0.01], [6.44, 5.01, 0.08], [1.28, 3.16, 0.08], [3.84, 4.05, 26.81], [1.29, 2.2, 26.82], [6.42, 3.11, 26.88], [3.86, 6.83, 0.01], [6.44, 7.74, 0.08], [1.28, 5.89, 0.08], [3.84, 6.77, 26.81], [1.29, 4.93, 26.82], [6.42, 5.84, 26.88], [3.86, 9.56, 0.01], [6.44, 10.47, 0.08], [1.28, 8.62, 0.08], [3.84, 9.5, 26.81], [1.29, 7.66, 26.82], [6.42, 8.56, 26.88], [5.14, 0.46, 2.27], [2.57, 2.28, 2.28], [-0.0, 1.37, 2.29], [3.86, 1.37, 4.5], [1.28, 0.46, 4.5], [6.42, 2.28, 4.51], [5.14, 0.47, 6.74], [-0.01, 1.38, 6.73], [2.57, 2.29, 6.74], [1.28, 0.47, 8.97], [6.42, 2.29, 8.97], [3.85, 1.39, 8.97], [0.0, 1.41, 11.18], [2.56, 2.31, 11.2], [5.14, 0.47, 11.2], [6.46, -0.43, 13.38], [1.23, 0.47, 13.32], [3.89, 1.35, 13.4], [-0.07, 1.39, 15.68], [5.16, -0.51, 15.74], [6.41, 0.39, 17.92], [1.25, -0.57, 17.99], [3.86, 1.28, 18.02], [0.0, 1.3, 20.15], [2.56, 0.37, 20.18], [5.15, -0.54, 20.18], [1.28, -0.53, 22.39], [3.85, 1.29, 22.39], [6.42, 0.38, 22.39], [2.56, 0.39, 24.6], [-0.01, 1.3, 24.62], [5.14, -0.53, 24.62], [5.14, 3.19, 2.28], [2.57, 5.01, 2.28], [-0.0, 4.1, 2.29], [3.85, 4.1, 4.5], [1.28, 3.19, 4.5], [6.43, 5.01, 4.5], [5.14, 3.2, 6.73], [-0.0, 4.11, 6.74], [2.57, 5.02, 6.74], [1.28, 3.2, 8.97], [6.42, 5.03, 8.97], [3.85, 4.11, 8.97], [0.01, 4.12, 11.21], [2.56, 5.04, 11.2], [5.13, 3.2, 11.2], [6.36, 2.31, 13.52], [1.34, 3.21, 13.51], [3.83, 4.14, 13.42], [-0.02, 4.06, 15.66], [4.05, 2.69, 15.71], [6.4, 3.09, 17.9], [1.32, 2.21, 17.87], [3.87, 4.04, 18.0], [-0.01, 4.02, 20.13], [2.56, 3.11, 20.17], [5.15, 2.2, 20.17], [1.28, 2.2, 22.39], [3.85, 4.02, 22.39], [6.42, 3.11, 22.4], [2.56, 3.12, 24.61], [-0.01, 4.03, 24.62], [5.14, 2.2, 24.61], [5.14, 5.92, 2.28], [2.57, 7.74, 2.28], [-0.0, 6.82, 2.29], [3.86, 6.83, 4.5], [1.28, 5.92, 4.5], [6.43, 7.74, 4.51], [5.13, 5.93, 6.73], [-0.01, 6.84, 6.74], [2.57, 7.75, 6.74], [1.28, 5.93, 8.97], [6.42, 7.76, 8.96], [3.85, 6.84, 8.97], [-0.02, 6.85, 11.2], [2.56, 7.76, 11.19], [5.13, 5.94, 11.18], [6.44, 5.05, 13.35], [1.27, 5.96, 13.44], [3.86, 6.84, 13.44], [-0.07, 6.8, 15.66], [5.2, 4.99, 15.72], [2.61, 5.64, 15.75], [6.43, 5.85, 17.95], [1.28, 4.91, 17.92], [3.86, 6.74, 17.95], [-0.01, 6.74, 20.14], [2.56, 5.83, 20.17], [5.15, 4.93, 20.17], [1.27, 4.93, 22.39], [3.85, 6.75, 22.39], [6.43, 5.84, 22.39], [2.56, 5.84, 24.6], [-0.01, 6.75, 24.62], [5.14, 4.93, 24.62], [5.14, 8.64, 2.27], [2.57, 10.47, 2.28], [-0.0, 9.55, 2.29], [3.86, 9.56, 4.5], [1.28, 8.65, 4.5], [6.43, 10.47, 4.51], [5.14, 8.65, 6.74], [-0.01, 9.57, 6.74], [2.57, 10.47, 6.74], [1.27, 8.65, 8.96], [6.42, 10.48, 8.97], [3.85, 9.57, 8.97], [-0.03, 9.56, 11.18], [2.56, 10.48, 11.17], [5.14, 8.67, 11.2], [6.44, 7.78, 13.38], [1.24, 8.65, 13.37], [3.84, 9.54, 13.46], [0.0, 9.47, 15.7], [5.12, 7.68, 15.74], [2.54, 8.39, 15.72], [6.43, 8.56, 17.95], [1.27, 7.62, 17.94], [3.84, 9.47, 17.92], [-0.01, 9.46, 20.16], [2.57, 8.55, 20.16], [5.14, 7.67, 20.15], [1.27, 7.66, 22.39], [3.85, 9.48, 22.39], [6.43, 8.56, 22.39], [2.56, 8.57, 24.61], [-0.01, 9.48, 24.62], [5.14, 7.66, 24.62], [2.52, 0.33, 15.72]]}, "run_times": ["search for forms and paths on the learned potential PET-MAD, 16 runs (127 to 156 atoms): 1 to 3,852 s each on 8 vCPUs (AMD EPYC, AMD EPYC 9755).", "search for forms and paths on the learned potential PET-MAD, 2 runs (155 to 157 atoms): 2,499 to 6,066 s each on 16 vCPUs (AMD EPYC).", "force constants on the learned potential PET-MAD, from which DFT's optimiser starts, 16 runs (155 to 156 atoms): 71 to 251 s each on 8 vCPUs (AMD EPYC 9755).", "r²SCAN relaxations of forms, paths and saddles in the DFT code, 18 runs (155 to 156 atoms): 20 to 128 s each on one H100.", "r²SCAN single point, with a search for lower electronic states, in the DFT code, 24 runs (127 to 156 atoms): 33 to 65 s each on one H100.", "PBEsol stresses of the perfect crystal, for its lattice, in the DFT code (1 atoms): 5 s on 16 vCPUs (AMD EPYC).", "PBEsol single point, with a search for lower electronic states, in the DFT code, 11 runs (127 to 156 atoms): 22 to 25 s each on one H100.", "RPBE stresses of the perfect crystal, for its lattice, in the DFT code (1 atoms): 4 s on 16 vCPUs (AMD EPYC).", "RPBE single point, with a search for lower electronic states, in the DFT code, 10 runs (127 to 156 atoms): 15 to 29 s each on one H100.", "r²SCAN single point, with a search for lower electronic states, in the DFT code (156 atoms): 59 s on one H200.", "RPBE single point, with a search for lower electronic states, in the DFT code (156 atoms): 25 s on one H200.", "r²SCAN relaxations of forms, paths and saddles in the DFT code, 5 runs (127 to 128 atoms): 363 to 1,243 s each on 8 vCPUs (AMD EPYC 9755).", "r²SCAN single point, with a search for lower electronic states, in the DFT code (128 atoms): 265 s on 16 vCPUs (AMD EPYC).", "PBEsol single point, with a search for lower electronic states, in the DFT code (128 atoms): 143 s on 16 vCPUs (AMD EPYC).", "RPBE single point, with a search for lower electronic states, in the DFT code (128 atoms): 108 s on 16 vCPUs (AMD EPYC)."]}